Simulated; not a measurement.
{"formula": "Sr3GaAl3", "space_group": "C2/m", "property": "Bader charges", "method": {"name": "r²SCAN, with Bader's analysis of the density", "program": "our DFT code", "known_error": "In our tests on over 100 crystals, our DFT code's and VASP's mean charges of an element differed by 0.01 e in the median, and by about 0.3 e at most, in perchlorates, where our DFT code's match a calculation with all the electrons."}, "notes": ["Sites are numbered by element in the order of the structure's list, and are given only where an element's atoms differ by 0.05 e or more.", "A Bader charge is not an oxidation state: in a salt it's usually smaller, and in an alloy it also counts how the atoms share the space.", "Our own script averages the atoms' charges, and gives any maximum of the density on a bond between two like atoms of a non-metal or metalloid to those atoms.", "Electrons between the atoms, as in an electride, count as an atom's unless the density has a maximum there."], "values": {"mean_charges_e": {"Sr": 1.28, "Ga": -1.85, "Al": -0.66}, "charges_of_unlike_sites_e": {"Al1": 0.23, "Al2": -1.25, "Al3": -0.97}, "mean_basin_volumes_Å3": {"Sr": 22.7, "Ga": 34.0, "Al": 34.4}}, "structure": {"cell": {"a": 12.368, "b": 4.396, "c": 15.952, "beta": 108.75}, "sites": [["Sr", "4i", 0.0126, 0, 0.3876], ["Sr", "4i", 0.1162, 0, 0.9228], ["Sr", "4i", 0.2424, 0, 0.234], ["Ga", "4i", 0.2851, 0, 0.6201], ["Al", "4i", 0.3119, 0, 0.462], ["Al", "4i", 0.4074, 0, 0.9226], ["Al", "4i", 0.4654, 0, 0.769]], "relaxed_in": "r²SCAN", "starting_structure": "a calculated one from the Alexandria database"}, "ground_state": {"method": "r²SCAN", "program": "our DFT code", "energy_above_hull_meV_per_atom": 53, "magnetic_order": "none"}, "run_times": {"this_property": ["Our DFT code, r²SCAN single point with Bader charges (14 atoms, 240 k-points): 23 s on 16 vCPUs (Intel Xeon)."]}}